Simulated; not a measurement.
{"formula": "MnSn2S4", "space_group": "Imma", "property": "band gap", "method": {"name": "HSE06, without phonons or spin–orbit coupling", "program": "dft", "known_error": "In our tests HSE06 left no gap in two magnets that are measured to have one of about 1 eV or more."}, "notes": ["The calculation keeps the crystal's symmetry, so it could miss a gap that needs orbitals or charges to order, or atoms to pair.", "The remaining notes are on the crystal's structure and ground state.", "Without a U, r²SCAN can turn an insulating sulfide or selenide with moments into a metal, as r²SCAN did GaV₄S₈ in our tests, though most such metals had no gap in HSE06 either.", "r²SCAN can give a metal moments that are too large, or that the real one lacks, and can choose the wrong order."], "values": {"band_gap_eV": 0.0}, "structure": {"cell": {"a": 7.44, "b": 8.644, "c": 9.772}, "sites": [["Mn", "4c", 0.25, 0.25, 0.25], ["Sn", "4a", 0, 0, 0], ["Sn", "4e", 0, 0.25, 0.6846], ["S", "8h", 0, 0.0585, 0.2609], ["S", "8i", 0.2274, 0.25, -0.0144]], "relaxed_in": "r²SCAN", "starting_structure": "a calculated one from the Alexandria database"}, "ground_state": {"method": "r²SCAN", "program": "dft", "energy_above_hull_meV_per_atom": 112, "band_gap_eV": 0.0, "band_gap_with_spin_orbit_eV": 0.0, "magnetic_order": "ferromagnetic"}, "notes_on_the_results": {"notes": ["Neither spin has a gap at the Fermi level in HSE06."]}, "run_times": {"this_property": ["HSE06 single point with band energies (14 atoms, 4×4×4 k-mesh, bands at 6 k-points, spin-polarised): 91 s on 16 vCPUs (AMD EPYC).", "HSE06 single point with band energies (14 atoms, 4×4×4 k-mesh, bands at 6 k-points, spin-polarised): 51 s on 32 vCPUs (AMD EPYC).", "PBEsol+U single point, 2 runs (14 atoms, 2×2×2 k-mesh, spin-polarised): 7 s each on 4 vCPUs (AMD EPYC).", "PBEsol+U search for the lowest filling of the orbitals (14 atoms, 2×2×2 k-mesh, spin-polarised, light settings): 7 s on 4 vCPUs (AMD EPYC).", "Together these used 53 vCPU-minutes."]}}